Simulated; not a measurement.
{"formula": "Ba2AlSn2", "space_group": "Ibam", "property": "optical response and colour of a metal", "method": {"name": "r²SCAN", "program": "dft", "known_error": "In our tests on 21 metals, its reflectance near 633 nm missed the measured one by 4 percentage points in the median, but by 19 to 28 in copper, TiN and AuAl₂, and in an earlier test by 38 in VN."}, "notes": ["The spectrum is that of independent particles, without local fields or spin–orbit coupling. The free electrons' damping isn't calculated, but taken as 0.1 eV. The transitions between bands are smeared by 0.1 eV, and their lifetimes, which would smooth peaks and dips, are left out.", "A reflectance is a flat surface's at normal incidence, and the colour is that of its mirror reflection in daylight. They and ε are means over polarisations. The film is free-standing and has that mean ε, and the sunlight is AM1.5G. The sphere is far smaller than the wavelength, and a value for a range is a mean over photon energy.", "The lowest plasmon is taken as the first energy at which ε₁ rises through zero with an ε₂ under 2, or under 5 if that zero is sharp. The strongest peak of energy loss can lie far higher. Over 8 eV ε₁ often grazes zero, so the plasmon can be many eV wide, and another zero could have counted. Its energy hasn't been tested against measurement."], "structure": {"cell": {"a": 7.413, "b": 14.603, "c": 6.922}, "sites": [["Ba", "8j", 0.1981, 0.3609, 0], ["Al", "4a", 0, 0, 0.25], ["Sn", "8j", 0.2038, 0.1083, 0]], "relaxed_in": "r²SCAN", "starting_structure": "a calculated one from the Alexandria database"}, "values": {"unscreened_plasma_energy_of_free_electrons_eV": 2.68, "least_unscreened_plasma_energy_over_polarisations_eV": 1.31, "polarisation_of_plasmon_and_onset": "along c", "lowest_plasmon_eV": 10.6, "interband_onset_eV": null, "reflectance_percent": {"450 nm": 40, "550 nm": 40, "633 nm": 40, "650 nm": 40}, "permittivity_at_633_nm": {"ε1": 7.3, "ε2": 13}, "interband_ε2": {"0.5 eV": 17, "0.75 eV": 7.0, "1 eV": 6.8, "1.25 eV": 7.0, "1.5 eV": 8.9, "2 eV": 12, "3 eV": 13, "5 eV": 6.5}, "colour_CIELAB": {"L*": 69, "a*": 0, "b*": 0, "C*": 0}, "sunlight_absorbed_by_an_opaque_piece_percent": 59, "daylight_through_a_10_nm_film_percent": 35, "width_of_hyperbolic_range_eV": 0.0, "absorption_of_a_small_sphere_in_water_um2_per_um3": {"400 to 700 nm": 14, "700 to 1350 nm": 7.3}, "mean_interband_ε2_from_800_to_2500_nm": 8.3}, "ground_state": {"method": "r²SCAN", "program": "dft", "energy_above_hull_meV_per_atom": 65, "magnetic_order": "none"}, "notes_on_the_results": {"notes": ["The free electrons' plasma energy is 2.68 eV (2.4 along a, 1.3 along b and 3.8 along c). The plasmon is given for light polarised along c, where the crystal conducts best. That polarisation's ε₁ first rises through zero at 1.17 eV, but with an ε₂ of 7.1 that is too damped to count as a plasmon. The lowest zero that is sharp, or has little loss, is the plasmon at 10.60 eV.", "Up to 8 eV, the mean ε₂ of the transitions between bands has a local peak of 14 at 3.2 eV. For light polarised along c, the ε₂ of the transitions between bands is already over 1 at 0.3 eV, the lowest energy that is looked at, so no onset is given. A clear window, in which it stays under 1 just above the plasmon, is looked for only where the plasmon lies under 5 eV.", "At 633 nm, by axis, ε is 8.6 + 17i along a, 7.6 + 14i along b and 5.6 + 7.8i along c. Depending on the polarisation, it reflects 46% along a, 42% along b and 31% along c, a contrast of 14 points by the unrounded values.", "Between 0.5 and 5 eV, a small sphere of it in water absorbs with its most prominent peak at 1.05 eV, where its cross-section for each volume is 8.6 μm² per μm³ and ε is −3.2 + 6.8i for the polarisation that absorbs most. By 5 eV that cross-section has risen further, to 87. The sphere's plasmon needs ε₁ near −3.5 and a small ε₂.", "From 0.3 eV, the lowest energy that is looked at, to 1.17 eV, ε₁ is negative for one polarisation and positive for another, and that is the widest of several such stretches. But to count as hyperbolic it has to be larger in size than ε₂ in both, and no such range is 0.05 eV wide. Within that stretch it comes nearest at 0.96 eV, where ε is 5.6 + 5.4i along a, 8.5 + 11i along b and −6.6 + 6.5i along c."]}, "run_times": {"this_property": ["r²SCAN single point with independent-particle optics (10 atoms, 200 k-points, 100-point k-mesh for the optics, 171 bands, k·p interpolation between the k-points): 1.9 min on 4 vCPUs (AMD EPYC)."]}}